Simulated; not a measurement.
{"formula": "TaAl3", "space_group": "I4/mmm", "property": "electron–phonon coupling and superconductivity", "method": {"name": "An attempt at harmonic phonons and their coupling to the electrons by linear response in PBEsol, with spin–orbit coupling, and then at the isotropic Eliashberg equations, with an assumed μ* of 0.13, the conventional value (arXiv:cond-mat/9604124), which we take at the phonons' root mean square energy", "program": "dft"}, "notes": ["The second relaxation has no spin–orbit coupling.", "It's in PBEsol since we don't run r²SCAN's linear response with spin–orbit coupling."], "caution": "Some of these results are doubtful; see the notes after them.", "values": {"electron_phonon_coupling_lambda": null, "superconducting_temperature_K": null}, "structure": {"cell": {"a": 3.836, "c": 8.505}, "sites": [["Ta", "2a", 0, 0, 0], ["Al", "2b", 0, 0, 0.5], ["Al", "4d", 0, 0.5, 0.25]], "relaxed_in": "r²SCAN", "starting_structure": "a measured one from the Crystallography Open Database"}, "ground_state": {"method": "r²SCAN", "program": "dft", "energy_above_hull_meV_per_atom": 0, "magnetic_order": "none"}, "notes_on_the_results": {"notes": ["No value is given. Its Fermi surface has features that are too fine for the mesh. There were 2 runs, in which the phonons' mesh, the k-points and the Fermi surface's mesh stood for supercells of the following widths. At 14, 41 and 110 Å, the Fermi surface wasn't well resolved, and λ was 0.15. At 14, 41 and 165 Å, the same happened. No larger mesh was tried, by our limits on a calculation's memory and time.", "The run's numbers follow all the same. They may be far off.", "The DFT code relaxed the crystal again in PBEsol, where its volume is 0.4% smaller. Linear response gave its harmonic phonons and their coupling to the electrons, with spin–orbit coupling, on a mesh that stands for a supercell 14 Å wide. The electrons' smearing of 0.4 eV, with which the phonons were calculated, can hide a weak charge-density wave. For the sums over the Fermi surface, the phonons and their coupling were interpolated onto a much denser mesh.", "Coupling: λ = 0.15, with 0.21 states per eV per atom at PBEsol's Fermi level. The density of states is averaged over much less than 0.1 eV, and a mean over that range differs from it. The phonons that couple have a logarithmic mean of 26.7 meV and a root mean square of 32.5 meV, so λ⟨ω²⟩ = 163 meV². That product goes inversely as the mass of the atoms that move, so it weighs light atoms most, and compares the strength of scattering only between crystals of like masses. The highest phonon is 49.3 meV.", "Phonons under 33.9 meV give half of λ. By wavevector, the 3% of the zone that couples most strongly gives half. The three lowest of the 12 branches give 20%. By the atoms that move, Ta gives 0.03 and Al gives 0.12.", "Transition: the isotropic Eliashberg equations give none down to 0.1 K with an assumed repulsion of μ* = 0.13, or even 0.10.", "The coupling makes the electrons 1 + λ = 1.15 times as heavy, and with that their heat capacity over the temperature is γ = 2.32 mJ/(mol K²) per formula unit. The bands alone give a plasma energy of E = 1.6 eV and a Fermi speed of v = 0.26 × 10⁶ m/s, in the mean over directions. With no isotropic transition, no gap, penetration depth or coherence length is given.", "With an eighth of the points on the mesh for the Fermi surface, λ comes out within 1%. The density of states on the mesh for the Fermi surface is 50% above the converged one, so λ is probably about as much too high. The figure that is given for the states at the Fermi level is the converged one, and not the mesh's. These numbers are from the run at 14, 41 and 165 Å. At q = (0.5, 0, 0.5) in the reciprocal axes of the cell that is given, where a distortion would double the primitive cell, the phonons are merely interpolated, so an instability there could be missed."], "on_the_method": {"known_error": "In our tests on 11 heavy superconductors it gave 0.4 to 3.4 times the measured transition temperatures, and typically 0.8 times. Those runs had passed the checks that this one failed."}}, "run_times": {"this_property": ["PBEsol single point (4 atoms, 147 k-points): 3 s on 4 vCPUs (AMD EPYC 9R45).", "PBEsol relaxation, 2 runs (4 atoms, 5 steps): 6 s (600 k-points) and 9 s (3,456 k-points) on 4 vCPUs (Intel Xeon).", "PBEsol+SOC DFPT electron–phonon coupling with its ground state, Boltzmann resistivity and Eliashberg equations, 2 runs (4 atoms, 864 k-points, 32-point q-mesh): 51 min (55,296-point fine k- and q-mesh) and 52 min (16,384-point fine k- and q-mesh) on 60 vCPUs (AMD EPYC).", "Together these used 102 vCPU-hours."]}}